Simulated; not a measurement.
{"formula": "Ag4Au4Sn", "space_group": "I4/mmm", "property": "orbital make-up of the electronic states", "method": {"name": "r²SCAN, with Löwdin's projections of the states", "program": "our DFT code", "known_error": "In our tests on 61 crystals, our DFT code and VASP agreed within 0.05 eV on a centre and 1 point on a share nine times in ten, but another choice of orbitals often changes a share by 10 to 60% of itself, and typically moves a centre by 0.1 eV, or by 0.3 for an early metal's d and 0.7 for a metal's p."}, "notes": ["Our DFT code projects the states on free atoms' orbitals, made orthogonal by Löwdin's method, and our own script averages over energy, so counts and shares are approximate.", "A shell's centre is the mean energy of the middle 80% of its filled states, over all its element's atoms, and its marks are the means around their 10% and 90% points. Its count includes its share of the bonds, so a formally empty shell has one too.", "Energies are from the Fermi level, and states are counted down to −12 eV, or −17 for Sn 5s and Sn 5p. A shell may have gaps between its marks, so its centre is a mean and needn't be a level. Weight in a distant band can pull a mark far out, and the centre too.", "Densities of states are of both spins, and are converged to about 5%, except beside narrow peaks and in dips. Those at the Fermi level are averaged over about 0.1 eV, so beside a steep edge they take in its tail.", "These states are calculated without spin–orbit coupling, which would split Au 5d and Sn 5p."], "caution": "Some of these results are doubtful; see the notes after them.", "values": {"filled_shells": {"Ag 4d": {"electrons_per_atom": 9.9, "centre_eV": -4.88, "lower_mark_eV": -6.3, "upper_mark_eV": -3.3}, "Au 5d": {"electrons_per_atom": 9.8, "centre_eV": -4.44, "lower_mark_eV": -6.3, "upper_mark_eV": -2.8}, "Sn 5s": {"electrons_per_atom": 1.7, "centre_eV": -7.6, "lower_mark_eV": -9.8, "upper_mark_eV": -1.5}, "Sn 5p": {"electrons_per_atom": 3.1, "centre_eV": -3.81, "lower_mark_eV": -6.9, "upper_mark_eV": -0.5}}, "states_at_the_fermi_level_per_eV_per_atom": 0.27, "mean_states_per_eV_per_atom_in_ranges_from_the_fermi_level": {"−1.5 to 0 eV": 0.28, "−0.3 to 0 eV": 0.28, "0 to 0.3 eV": 0.28, "0 to 1.5 eV": 0.27}, "shares_at_the_fermi_level_percent": {"Sn 5p": 23, "Au 5d": 13, "Ag 4d": 8, "Sn 5s": 4, "the rest": 52}, "states_at_the_fermi_level_per_eV_per_atom_of_its_element": {"Ag 4d": 0.047, "Au 5d": 0.076, "Sn 5s": 0.099, "Sn 5p": 0.56}}, "structure": {"cell": {"a": 8.686, "c": 4.294}, "sites": [["Ag", "8h", 0.3313, 0.3313, 0], ["Au", "8i", 0.3336, 0, 0], ["Sn", "2a", 0, 0, 0]], "relaxed_in": "r²SCAN", "starting_structure": "a calculated one from the Alexandria database"}, "ground_state": {"method": "r²SCAN", "program": "our DFT code", "energy_above_hull_meV_per_atom": 47, "magnetic_order": "none"}, "notes_on_the_results": {"notes": ["Within 1.5 eV of the Fermi level the density of states, per eV and atom and averaged over about 0.1 eV, is highest (0.33) at the lower end of that range. Within 1.5 eV of the Fermi level it is lowest (0.24) at +1.30 eV.", "The rest of the states lies in shells that aren't named, such as most elements' outer s, or in no orbital, as between the atoms. At the Fermi level it is so large that the named shells are a poor description. Most metals' empty p shells aren't projected on, so their neighbours' counts and shares take in part of that weight.", "The remaining notes are on the crystal's structure and ground state.", "Another structure of this formula, one from Alexandria in space group I4/mmm too but with its atoms arranged differently, lies 8 meV per atom below the crystal."]}, "run_times": {"this_property": ["Our DFT code, r²SCAN single point with density of states (9 atoms, 9×9×9 k-mesh, 17×17×17 k-mesh for the density of states): 38 s on 16 vCPUs (Intel Xeon)."]}}